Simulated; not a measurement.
{"formula": "ScMoO2", "space_group": "C2/c", "property": "relaxed structure and formation energy", "method": {"name": "r²SCAN+U (U = 2.7 eV on Mo)", "program": "our DFT code", "known_error": "On oxides and halides with a U in our tests, it missed measured formation enthalpies by 0.03 eV per atom and volumes by 1% on average. Its competing phases and elements may have used any of our builds. Put on one zero, their energies agreed within 0.13 meV per atom in nine of ten, but about one magnetic run in fifty ended in another state."}, "notes": ["A learned potential took the relaxation's first steps, and DFT finished it. No distortion of lower symmetry was looked for, except any that an order of spins or orbitals brings, so the crystal may be unstable against one.", "The hull is built from a list of measured and predicted phases of these elements, in the same method. Most of those were relaxed by a learned potential and then loosely by DFT, which in a few left the potential's cell as it was.", "The energies of the metals with a U, and of O₂, F₂ and Cl₂, each have a shift that is fitted to measured formation enthalpies.", "The formation energy is relative to hcp Sc (ferromagnetic in r²SCAN, unlike the real metal; the moments lower that metal by about 40 meV per Sc atom), Mo's fitted energy and O₂'s fitted energy.", "Our list of phases has no other structure of this formula, so none was compared.", "In r²SCAN+U, our DFT code puts Mo₂O₃, of which our lists have no measured sample, 0.2 eV per Mo below a mixture of Mo and MoO₂, with the metal at its fitted energy. VASP, whose U acts on other orbitals, puts it 0.1 eV above. So the energy of a reaction in which trivalent Mo changes its valence is unsure by a few tenths of an eV per Mo, which can bear on the energy above the hull.", "A non-collinear magnetic order, of which none was calculated, may be lower.", "Its gap is called direct or indirect in the zone of the magnetic cell, which is twice as large as the crystal's primitive cell and folds its bands.", "The gap in r²SCAN+U may be too narrow, but a U on Mo or W can also open a gap in a crystal that is really a metal.", "r²SCAN+U can choose the wrong magnetic order, or give one to a crystal that really has none."], "caution": "Some of these results are doubtful; see the notes after them.", "structure": {"cell": {"a": 12.768, "b": 3.187, "c": 5.553, "beta": 98.29}, "sites": [["Sc", "4c", 0.25, 0.25, 0], ["Mo", "4e", 0, 0.2039, 0.25], ["O", "8f", 0.1681, 0.2461, 0.3057]], "relaxed_in": "r²SCAN+U (U = 2.7 eV on Mo)", "before_relaxation": {"source": "a calculated one from the Alexandria database", "space_group": "R-3m", "cell": {"a": 3.209, "c": 19.01}, "sites": [["Sc", "3a", 0, 0, 0], ["Mo", "3b", 0, 0, 0.5], ["O", "6c", 0, 0, 0.3879]]}}, "values": {"formation_energy_eV_per_atom": -2.591, "energy_above_hull_meV_per_atom": 277, "band_gap_eV": 0.4, "gap_is_direct": false, "least_direct_gap_eV": 0.58, "density_g_per_cm3": 5.14, "volume_Å3_per_atom": 13.98, "magnetic_order": "antiferromagnetic", "kind_of_order_is_decided_in_this_method": true, "net_moment_μB_per_formula_unit": 0.0, "dimensions_of_bonding": 3, "is_polar": false, "nearest_neighbours_Å": {"Sc–O": 2.11, "Mo–O": 2.13}, "neighbours": {"Sc": "6 O (2 at 2.11 and 4 at 2.12 Å) [ScO₆ octahedron, angles 82 to 98°]", "Mo": "2 O at 2.13 Å (173° apart) and 6 Mo (2 at 3.07, 2 at 3.19 and 2 at 3.36 Å)", "O": "3 Sc (1 at 2.11 and 2 at 2.12 Å) and 1 Mo at 2.13 Å"}, "shortest_distances_of_other_pairs_Å": {"Sc–Sc": 3.19, "Sc–Mo": 3.6}, "lowest_mixture_of_other_formulas": [{"formula": "Sc2O3", "space_group": "Ia-3", "share_of_atoms": 0.625, "formation_energy_eV_per_atom": -3.946, "structure_is_from": "the Materials Project"}, {"formula": "Mo2O3", "space_group": "R-3c", "share_of_atoms": 0.208, "formation_energy_eV_per_atom": -1.926, "structure_is_by_analogy": true}, {"formula": "Mo", "share_of_atoms": 0.167}], "energy_above_that_mixture_meV_per_atom": 277}, "notes_on_the_results": {"notes": ["The crystal's relaxation began in space group R-3m with 4 atoms in the primitive cell, and didn't keep that symmetry.", "Through its 6 O, Sc shares edges with 6 Sc. That count leaves out Mo.", "The lowest calculated mixture of competing phases rests on the fitted energy of Mo, with which that metal's compounds are usually off by 0.1 eV for each of its atoms, and seldom by over 0.3. Alloys and other metal-rich compounds of Mo are left out in r²SCAN+U, and one of them might lower the mixture.", "Occupations of the d shells' natural orbitals, out of 1 for each spin, with U = 2.7 eV on Mo: Mo, majority 0.98 × 2, 0.94, 0.92, 0.48 and minority 0.24, 0.11, 0.07, 0.06 × 2.", "The electrons with a U may settle in several states, and this is the lowest that a search found in this cell.", "A U works against bonds between atoms of Mo or W, and favours moments in their place: in our tests with r²SCAN, it removed the pairs of MoO₂'s measured structure, and took the real La₂Mo₂O₇ from 9 to 67 meV per atom above the hull. Here such atoms have moments and lie near enough to bond, so those moments, the structure and any gap may be false, and the crystal may seem more stable than it is."]}, "run_times": {"relaxation_and_ground_state": ["The learned potential PET-MAD, first guess at the structure, which DFT may not use (4 atoms): 13 s on 4 vCPUs (AMD EPYC).", "Our DFT code, r²SCAN+U single point, 19 runs (spin-polarised): from 4 s (4 atoms, 392 k-points, light settings) to 2.8 min (16 atoms, 400 k-points) on 4 vCPUs, summing to 8.0 min.", "Our DFT code, r²SCAN+U single point (16 atoms, 256 k-points, spin-polarised, light settings): 44 s on 16 vCPUs (Intel Xeon Platinum 8375C).", "Our DFT code, r²SCAN+U single point, 3 runs (16 atoms, 400 k-points, spin-polarised): from 4 s to 4 s (light settings) on one H100 GPU, summing to 12 s.", "Our DFT code, r²SCAN+U search for the lowest filling of the orbitals, 2 runs (spin-polarised, light settings): 16 s (16 atoms, 18 k-points) and 36 s (4 atoms, 49 k-points) on 4 vCPUs (Intel Xeon).", "Our DFT code, r²SCAN+U relaxation, 4 runs (spin-polarised): from 24 s (4 atoms, 722 k-points, 8 steps) to 99 s (16 atoms, 192 k-points, 6 steps) on 4 vCPUs, summing to 3.2 min.", "Our DFT code, r²SCAN+U relaxation, 2 runs (spin-polarised, 6 steps): 4 s (4 atoms, 4,096 k-points) and 5 s (16 atoms, 168 k-points) on one H100 GPU.", "Our DFT code, r²SCAN+U relaxation (16 atoms, 405 k-points, spin-polarised, 4 steps): 60 s on 16 vCPUs (Intel Xeon).", "Our DFT code, r²SCAN+U single point (4 atoms, 432 k-points, light settings): 5 s on 4 vCPUs (Intel Xeon Platinum 8259CL).", "Our DFT code, r²SCAN+U single point with band energies, 2 runs (16 atoms, 400 k-points, spin-polarised): 4 s (bands at 73 k-points) and 5 s (bands at 305 k-points) on one H100 GPU.", "Our DFT code, r²SCAN+U single point with band energies (16 atoms, 400 k-points, bands at 75 k-points, spin-polarised): 62 s on 16 vCPUs (AMD EPYC).", "Our DFT code, r²SCAN+U single point with band energies (16 atoms, 400 k-points, bands at 30 k-points, spin-polarised): 3.5 min on 4 vCPUs (Intel Xeon Platinum 8259CL).", "Together these used 1.8 vCPU-hours and 30 s of an H100."]}}